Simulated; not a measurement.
{"formula": "CsK2HgF6", "space_group": "P2_1/c", "property": "orbital make-up of the electronic states", "method": {"name": "r²SCAN, with Löwdin's projections of the states", "program": "our DFT code", "known_error": "In our tests on 61 crystals, our DFT code and VASP agreed within 0.05 eV on a centre and 1 point on a share nine times in ten, but another choice of orbitals often changes a share by 10 to 60% of itself, and typically moves a centre by 0.1 eV, or by 0.3 for an early metal's d and 0.7 for a metal's p."}, "notes": ["Our DFT code projects the states on free atoms' orbitals, made orthogonal by Löwdin's method, and our own script averages over energy, so counts and shares are approximate.", "A shell's centre is the mean energy of the middle 80% of its filled states, over all its element's atoms, and its marks are the means around their 10% and 90% points. Its count includes its share of the bonds, so a formally empty shell has one too.", "What a shell has below the lowest energy that is counted, as in the 2s bands of N, O and F, is left out, so its count can be short.", "The shares of the highest filled and the lowest empty state are means over any states that are degenerate with them. Those within 0.3 eV can differ, since a flatter band nearby can outweigh that state.", "The rest of the states lies in shells that aren't named, such as most elements' outer s, or in no orbital, as between the atoms. Most metals' empty p shells aren't projected on, so their neighbours' counts and shares take in part of that weight.", "The empty d shell of Cs isn't projected on, so the other atoms' shares take in part of that weight.", "These states are calculated without spin–orbit coupling, which would split Cs 5p and Hg 5d.", "The remaining notes are on the crystal's structure and ground state.", "r²SCAN can choose the wrong magnetic order, or give one to a crystal that really has none."], "caution": "The crystal's structure or ground state is in some doubt; see the notes after the results.", "values": {"filled_shells": {"Cs 5p": {"electrons_per_atom": 5.9, "centre_eV": -5.76, "lower_mark_eV": -6.2, "upper_mark_eV": -4.6}, "K 3p": {"electrons_per_atom": 6.0, "centre_eV": -10.68, "lower_mark_eV": -10.8, "upper_mark_eV": -10.6}, "Hg 5d": {"electrons_per_atom": 9.5, "centre_eV": -5.07, "lower_mark_eV": -6.4, "upper_mark_eV": -1.6}, "F 2p": {"electrons_per_atom": 5.7, "centre_eV": -2.07, "lower_mark_eV": -4.5, "upper_mark_eV": -0.7}}, "shares_within_0.3_eV_of_the_valence_band_top_percent": {"F 2p": 79, "Hg 5d": 18, "the rest": 3}, "shares_within_0.3_eV_of_the_conduction_band_bottom_percent": {"F 2p": 63, "Hg 5d": 34, "the rest": 3}, "shares_of_the_highest_filled_state_percent": {"F 2p": 79, "Hg 5d": 19, "the rest": 3}, "shares_of_the_lowest_empty_state_percent": {"F 2p": 63, "Hg 5d": 34, "the rest": 3}}, "structure": {"cell": {"a": 6.42, "b": 6.976, "c": 10.796, "beta": 123.05}, "sites": [["Cs", "2a", 0, 0, 0], ["K", "4e", 0.2058, 0.0343, 0.7263], ["Hg", "2d", 0.5, 0, 0.5], ["F", "4e", 0.2055, 0.1499, 0.4839], ["F", "4e", 0.1956, 0.7415, 0.8656], ["F", "4e", 0.4409, 0.1272, 0.3059]], "relaxed_in": "r²SCAN", "starting_structure": "a calculated one from the Alexandria database"}, "ground_state": {"method": "r²SCAN", "program": "our DFT code", "energy_above_hull_meV_per_atom": 31, "magnetic_order": "antiferromagnetic"}, "notes_on_the_results": {"notes": ["Energies are from the valence-band top, and states are counted down to −12 eV, or −17 for Cs 5p, K 3p and Hg 5d. A shell may have gaps between its marks, so its centre is a mean and needn't be a level. Weight in a distant band can pull a mark far out, and the centre too.", "The highest energy at which Cs 5p holds most of the states is −5.74 eV, with no empty range between that and the next filled states. The highest energy at which K 3p holds most of the states is −10.54 eV, and the next band begins 3.40 eV above that.", "The remaining notes are on the crystal's structure and ground state.", "In r²SCAN, a gap as narrow as this crystal's is often half the real one, or less."]}, "run_times": {"this_property": ["Our DFT code, r²SCAN single point with density of states (40 atoms, 45 k-points, 288-point k-mesh for the density of states, spin-polarised): 5.5 min on 16 vCPUs (Intel Xeon)."]}}